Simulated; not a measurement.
{"formula": "Y2Ti2O7", "space_group": "Fd-3m", "property": "the optical frequencies, with the atoms that move in each", "method": {"name": "lattice dynamics at Γ, starting from the crystal as relaxed in HSEsol", "program": "our DFT code", "run_in": "HSEsol", "as_run": ["Our DFT code calculated the vibrations at Γ by perturbation theory in HSEsol, for the relaxed crystal. The force constants come from a coarser k-mesh than usual, and are corrected by the change that r²SCAN shows between the two."], "in_general": "The harmonic frequencies at the zone centre of the primitive cell are calculated in the ground state's own method and magnetic order, for a metal or an insulator. They leave out the longitudinal shift, anharmonicity and the rest of the zone, so they can't show that a crystal is stable. Against 15 or more crystals' measurements, r²SCAN's and HSE06's highest frequency was typically 2 or 3% off, more if soft. Our DFT code gives the force constants, or VASP the forces on displaced atoms, from which our own scripts take them. The scripts impose the crystal's symmetry and the acoustic sum rule, and find the modes."}, "notes": ["Our DFT code calculated the vibrations at Γ by perturbation theory in HSEsol, for the relaxed crystal. The force constants come from a coarser k-mesh than usual, and are corrected by the change that r²SCAN shows between the two."], "structure": {"origin_choice": 2, "cell": {"a": 9.993}, "sites": [["Y", "16c", 0, 0, 0], ["Ti", "16d", 0.5, 0.5, 0.5], ["O", "8a", 0.125, 0.125, 0.125], ["O", "48f", 0.4203, 0.125, 0.125]], "relaxed_in": "HSEsol", "starting_structure": "a measured one from the Crystallography Open Database"}, "values": {"lowest_optical_vibration_at_Γ_in_cm⁻¹": 49, "highest_vibration_at_Γ_without_the_longitudinal_shift_in_cm⁻¹": 816}, "notes_on_the_results": {"notes": ["Optical vibrations at Γ in cm⁻¹, each with the element that has the largest share of its kinetic energy: 49 (×3, 94% Y), 88 (×3, 94% Ti), 93 (×3, 72% Ti), 104 (×2, 93% Y), 144 (×3, 57% Y), 190 (×2, 79% O), 199 (×3, 59% O), 261 (×3, 81% O), 273 (×3, 100% O), 305 (×3, 100% O), 308 (48% O), 318 (×3, 100% O), 337 (×2, 100% O), 382 (×3, 58% Ti), 411 (48% Y), 436 (52% Ti), 457 (×3, 100% O), 462 (×3, 85% O), 505 (×2, 73% Ti), 527 (100% O), 563 (×3, 69% O), 565 (×3, 100% O), 589 (×3, 100% O), 601 (×3, 100% O), 816 (×3, 100% O). In a polar crystal these are the transverse frequencies.", "Each element's frequency in cm⁻¹, if one of its atoms moved in every primitive cell, all in step, with the other atoms held, as a root mean square over sites and directions: Y 194, Ti 310 and O 461. The root mean square of all the frequencies at Γ, with the three acoustic ones as zero, is 400 cm⁻¹."]}, "run_times": {"this_calculation": ["Our DFT code, HSEsol DFPT Γ-point phonons with their ground state (22 atoms, 16 k-points): 7.3 min on 16 vCPUs (Intel Xeon).", "Our DFT code, r²SCAN DFPT Γ-point phonons with their ground state, 2 runs (22 atoms): 1.9 min (16 k-points) and 5.5 min (4×4×4 k-mesh) on 16 vCPUs (Intel Xeon).", "Together these used 3.9 vCPU-hours."]}}